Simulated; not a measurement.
{"formula": "Sc8As4S3", "space_group": "C2/m", "property": "electric field gradients and quadrupole couplings", "method": {"name": "r²SCAN", "program": "dft", "known_error": "In our tests on 74 crystals, 83 quadrupole couplings of various elements lay typically 10% from the measured ones, and within 25% four times in five, though small ones can be far off."}, "notes": ["The gradients are for atoms at rest. Vzz is the tensor's principal value of largest size. A coupling is the size of eQVzz/h, for the isotope's tabulated quadrupole moment Q (Stone, IAEA, INDC(NDS)-0833, 2021). A site's number counts its element's sites in the structure's order."], "caution": "Some of these results are doubtful; see the notes after them.", "values": {"sites": {"Sc1": {"Vzz_1e21_V_per_m2": -2.49, "asymmetry": 0.54, "isotope": "45Sc", "quadrupole_coupling_size_MHz": 13.2, "highest_NQR_line_MHz": 2.75}, "Sc2": {"Vzz_1e21_V_per_m2": 2.09, "asymmetry": 1.0, "isotope": "45Sc", "quadrupole_coupling_size_MHz": 11.1, "highest_NQR_line_MHz": 2.13}, "Sc3": {"Vzz_1e21_V_per_m2": 1.26, "asymmetry": 0.48, "isotope": "45Sc", "quadrupole_coupling_size_MHz": 6.69, "highest_NQR_line_MHz": 1.4}, "Sc4": {"Vzz_1e21_V_per_m2": -1.8, "asymmetry": 0.52, "isotope": "45Sc", "quadrupole_coupling_size_MHz": 9.57, "highest_NQR_line_MHz": 1.99}, "As1": {"Vzz_1e21_V_per_m2": -0.28, "asymmetry": 0.03, "Vzz_axis": "at 32° to its shortest bond (to Sc)", "isotope": "75As", "quadrupole_coupling_size_MHz": 2.14, "highest_NQR_line_MHz": 1.07}, "As2": {"Vzz_1e21_V_per_m2": 1.91, "asymmetry": 0.08, "Vzz_axis": "along c", "isotope": "75As", "quadrupole_coupling_size_MHz": 14.4, "highest_NQR_line_MHz": 7.2}, "As3": {"Vzz_1e21_V_per_m2": -1.5, "asymmetry": 0.83, "Vzz_axis": "at 43° to its shortest bond (to Sc)", "isotope": "75As", "quadrupole_coupling_size_MHz": 11.3, "highest_NQR_line_MHz": 6.26}, "S1": {"Vzz_1e21_V_per_m2": -0.86, "asymmetry": 0.64, "isotope": "33S", "quadrupole_coupling_size_MHz": 1.45, "highest_NQR_line_MHz": 0.773}, "S2": {"Vzz_1e21_V_per_m2": 0.95, "asymmetry": 0.77, "isotope": "33S", "quadrupole_coupling_size_MHz": 1.6, "highest_NQR_line_MHz": 0.875}}}, "structure": {"cell": {"a": 10.638, "b": 10.65, "c": 7.512, "beta": 134.74}, "sites": [["Sc", "4g", 0, 0.2493, 0], ["Sc", "4h", 0, 0.25, 0.5], ["Sc", "4i", 0.2456, 0, 0.4945], ["Sc", "4i", 0.2488, 0, 0.9966], ["As", "2a", 0, 0, 0], ["As", "2d", 0, 0.5, 0.5], ["As", "4e", 0.25, 0.25, 0], ["S", "2c", 0, 0, 0.5], ["S", "4f", 0.25, 0.25, 0.5]], "relaxed_in": "r²SCAN", "starting_structure": "a calculated one from the Alexandria database"}, "ground_state": {"method": "r²SCAN", "program": "dft", "energy_above_hull_meV_per_atom": 39, "magnetic_order": "none"}, "notes_on_the_results": {"notes": ["At As1, a coarser mesh of k-points changes the gradient by 15%.", "At As3, a coarser mesh of k-points changes the gradient by 8%.", "By Löwdin's projections, As1's p orbital along the axis of Vzz holds 1.38 electrons, and the two across it 1.38 each on average; As2's p orbital along the axis of Vzz holds 1.39 electrons, and the two across it 1.38 each on average; As3's p orbital along the axis of Vzz holds 1.39 electrons, and the two across it 1.40 each on average. These counts move charge from anions to cations, so they compare only between sites with like neighbours, and to about 0.03 electron. In our tests an imbalance of under 0.2 electron followed the gradient poorly.", "At Sc1, Sc2, Sc3, Sc4, S1 and S2, a coarser mesh of k-points may change the gradient by up to a quarter, or by 0.04 × 10²¹ V/m² where it is small.", "Where the asymmetry is near 1, Vzz's sign and axis say little."]}, "run_times": {"this_property": ["r²SCAN single point with electric field gradients, 2 runs (15 atoms): 18 s (300 k-points) and 30 s (576 k-points) on 16 vCPUs (AMD EPYC).", "r²SCAN single point (15 atoms, 300 k-points): 26 s on 16 vCPUs (AMD EPYC).", "Together these used 20 vCPU-minutes."]}}